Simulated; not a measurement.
{"formula": "CoFeCl4", "space_group": "P-42c", "property": "effective masses", "method": {"name": "r²SCAN+U+rVV10 without spin–orbit coupling or phonons, as the bare bands' conductivity masses, averaged over each edge's carriers at 300 K", "program": "The DFT code and BoltzTraP2 26.3.1"}, "notes": ["A carrier's mass is the harmonic mean over directions.", "The distance to the next band is the least at one k-point, among the states within 0.1 eV of the edge.", "A density-of-states mass is that of one band with both spins which would hold as many carriers.", "The moments are held in their order, which a real crystal may have lost at 300 K. Another order, even of nearly the same energy, can halve or double a heavy mass.", "Values are capped at 50 mₑ. A heavier mass is only rough, and the interpolation's noise can make it far too light.", "These masses can depend strongly on the U, and with the same U two codes differed by a quarter in one of our tests. Real carriers in such a crystal may hop as small polarons, which are left out.", "The remaining notes are on the crystal's structure and ground state.", "In our tests on five chlorides and bromides, the gap in r²SCAN with a U was up to 1.5 eV too narrow.", "r²SCAN+U+rVV10 can choose the wrong magnetic order, or give one to a crystal that really has none."], "caution": "Some of these results are doubtful; see the notes after them.", "values": {"electron_mass_mₑ": 7.2, "electron_masses_by_direction_mₑ": {"in the ab plane": 8.3, "along c": 5.8}, "electron_density_of_states_mass_mₑ": 4.9, "effective_density_of_conduction_states_at_300_K_per_cm3": 2.7e+20, "conduction_bottom_at": "M", "distance_to_the_next_conduction_band_of_its_spin_eV": 0.0, "distance_to_the_conduction_bottom_of_the_other_spin_eV": 0.27, "hole_mass_mₑ": 5.5, "hole_masses_by_direction_mₑ": {"in the ab plane": 3.7, "along c": "over 50"}, "hole_density_of_states_mass_mₑ": 5.6, "effective_density_of_valence_states_at_300_K_per_cm3": 3.3e+20, "valence_top_at": "A", "distance_to_the_next_valence_band_of_its_spin_eV": 0.0, "distance_to_the_valence_top_of_the_other_spin_eV": 0.66}, "structure": {"cell": {"a": 5.231, "c": 10.779}, "sites": [["Co", "2e", 0, 0, 0], ["Fe", "2b", 0.5, 0, 0.25], ["Cl", "8n", 0.2533, 0.2505, 0.6217]], "relaxed_in": "r²SCAN+U+rVV10 (U = 2.3 eV on Co and 2.5 eV on Fe)", "starting_structure": "a calculated one from the Alexandria database"}, "ground_state": {"method": "r²SCAN+U+rVV10", "program": "dft", "energy_above_hull_meV_per_atom": 84, "magnetic_order": "ferrimagnetic"}, "notes_on_the_results": {"notes": ["Holes, whose edge lies at A: 3.74 mₑ in the ab plane and over 110 along c, with a harmonic mean of 5.51. Their density-of-states mass, that of one band with both spins which would hold as many carriers as all their valleys do, is 5.56 mₑ. Two bands of one spin meet at the edge, to within 5 meV. The other spin's edge lies about 0.66 eV lower."], "on_the_method": {"known_error": "We have no test on magnets or on bands as narrow as its electrons' and holes', whose masses depend strongly on the functional and the U, and whose real carriers often hop as small polarons."}}, "run_times": {"this_property": ["r²SCAN+U+rVV10 single point with band energies, 7 runs (12 atoms, 128 k-points, spin-polarised): from 6 s (bands at 2 k-points) to 78 s (bands at 320 k-points) on 16 vCPUs, summing to 4.3 min.", "BoltzTraP2, band interpolation and Boltzmann transport (12 atoms, 11 bands, 180 irreducible k-points): 10 s on 4 vCPUs (AMD EPYC).", "Together these used 69 vCPU-minutes."]}}